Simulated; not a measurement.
{"formula": "SrGeTeO6", "space_group": "P312", "property": "point defect", "of": {"defect": "Pr on Sr's site"}, "method": {"name": "r²SCAN supercell at one k-point, searched from several starting structures in PBEsol, relaxed in VASP, given its energies by single points in our DFT code, corrected for its size, and set against HSE06's band edges, with the 4f electrons of Pr held in the core, as many as Pr³⁺ has", "program": "VASP 6.6.1 for the supercells' structures, with our DFT code for their energies, our DFT code for the band edges and the permittivity, and pydefect 0.10.1 for the correction", "known_error": "This sort of defect wasn't checked systematically, but donors' levels deeper than 0.1 eV were 0.4 eV from measured ones on average, and anion vacancies' 0.6 eV; any level at which the 4f shell of Pr gains or loses an electron is missing, and so is any charge that needs one; formation energies were 0.5 eV off for Schottky and Frenkel pairs, nearly all in halides, and a like calculation of neutral oxygen vacancies was 0.8 eV off. All those tests but the oxygen vacancies' had VASP's energies for the supercells, and not our DFT code's. The cells weren't relaxed again in our DFT code, which would usually change the energies only slightly."}, "notes": ["Charges from +1 to −1 were calculated, in a supercell of 72 atoms whose images lie 10.2 Å apart. There, at one mean-value k-point, away from Γ, VASP relaxed ten defect structures with PBEsol, and then, with r²SCAN, the best at each charge that the defect held. A relaxation stops, often at its first step in the second functional, once it is predicted to gain under 4 meV more in the first or 8 meV in the second, and that gain is counted. One that runs out of steps may have up to 50 meV left. The size correction (after Kumagai and Oba) uses a static permittivity of 6.9 to 10.1 by axis.", "The competing phases have Pr only as trivalent, so a real phase with another valence could raise the defect's least cost.", "The 4f electrons of Pr are held in the core, so any band edge, level or trapping that they would bring is left out.", "The remaining notes are on the crystal's structure and ground state.", "The gap in r²SCAN is typically 20 to 30% too narrow, by our tests."], "caution": "Some of these results are doubtful; see the notes after them.", "structure": {"cell": {"a": 5.079, "c": 5.442}, "sites": [["Sr", "1a", 0, 0, 0], ["Ge", "1d", "1/3", "2/3", 0.5], ["Te", "1f", "2/3", "1/3", 0.5], ["O", "6l", 0.004, 0.3823, 0.6977]], "relaxed_in": "r²SCAN", "starting_structure": "a measured one from the Crystallography Open Database"}, "values": {"host_band_gap_eV": 5.13, "stable_charges": [1, 0], "further_charges_may_be_stable": true, "transition_levels": [{"charges": "+1/0", "above_valence_band_eV": null, "below_conduction_band_eV": null}], "formation_energy_with_fermi_level_at_valence_band_top_eV": {"+1": -3.11, "0": null, "-1": 6.3}, "formation_energy_with_fermi_level_in_mid_gap_eV": -0.54, "growth_for_these_energies": {"favours_the_defect": "most", "chemical_potentials_from_elements_at_0_K_eV": {"Pr": -8.15, "Sr": -6.72}, "in_equilibrium_with": ["O₂ gas at 1000 K and 1 bar", "solid GeO₂ from the Materials Project", "solid Pr₂TeO₆ from the Materials Project", "solid Pr₂Te₄O₁₁ from the Materials Project"]}, "unpaired_electrons_outside_4f_shells": {"+1": 0, "0": 1}}, "ground_state": {"method": "r²SCAN", "program": "our DFT code", "energy_above_hull_meV_per_atom": 0, "magnetic_order": "none"}, "notes_on_the_results": {"notes": ["Aligned by the mean electrostatic potential, HSE06's valence-band top lies 0.84 eV below r²SCAN's, and its conduction-band bottom 0.33 eV above r²SCAN's, whose gap is 3.96 eV with the supercell's settings. These values leave out spin–orbit coupling, which hardly changes the ground state's gap. Unless it is said below, a deep level stays put while those edges move, so its depth changes by that edge's shift.", "The formation energies and levels are from single points in our DFT code with r²SCAN, at the same k-point, on the structures that VASP relaxed: the perfect cell's and the defect's at charges of +1 and −1, and also as the trapped electron distorts it. The elements' energies are our DFT code's too, as the chemical potentials are. The structures, the spins, the orbitals that decide which states count and the relaxation that follows a capture are VASP's. So are r²SCAN's own gap and band edges above. Our DFT code holds the 4f electrons of Pr in the core too, with an f projector that was set by agreement with VASP.", "It isn't known whether the defect can turn negative.", "At a charge of +1, it has 6 O at 2.47 Å, where Sr had 6 O at 2.54 Å. At a charge of 0 the defect has the localised electron. 27% of its orbital is on one Te, with 65% in all on six O nearby. The Te's 6 bonds to O, of 1.92 to 1.95 Å, lengthen by between 0.07 and 0.17 Å.", "At a charge of −1 it or the atoms near it can rearrange, but the best such structure that was found misses being stable by 0.07 eV where it comes nearest: it has 6 O at 2.19 to 2.57 Å, where Sr had 6 O at 2.54 Å.", "The following capture's numbers are only for information, and aren't settled, since the energy of one of its two charges isn't. At a charge of 0 the defect can capture a hole from the valence-band top, which frees 4.21 eV. The atoms then move, by 1.9 amu^½ Å in mass-weighted distance, and give 1.46 eV to phonons, so the emission peaks at 2.75 eV. Of that relaxation, 0.32 eV is the correction for the cell's size, mostly for the ions' polarisation beyond it. The motion and its forces are only those within the cell. By the forces that set off that motion, the phonons' mean energy is 69 meV, and so the Huang–Rhys factor is 21. That makes the band 0.75 eV wide at half its height in the cold, and 0.80 eV at 300 K. The two states' parabolas cross 1.3 eV up, which is the classical barrier to capture without light. Any error in HSE06's gap passes into these energies.", "At a charge of 0 the electron is loosely trapped. In our tests such ones came out up to 1.1 eV deeper than in HSE06, so that charge's energy and levels aren't settled.", "These numbers aren't settled, and are only for information. With the Fermi level at the valence-band top, the formation energy came out at 1.10 eV at a charge of 0. A localised carrier's energy is from an orbital of the distorted cell without it, and moves with its band edge from r²SCAN to HSE06. Counted from the valence-band top, the runs put the level (+1/0) at 4.21 eV.", "O₂ is taken as no richer than at 1000 K and 1 bar, and all else is at 0 K. With the Fermi level less than 3.11 eV above the valence-band top its energy is below zero, so it would form until it had pushed the Fermi level back.", "Only the nearest neighbours are listed, so longer bonds may be left out. HSE06 often makes so wide a gap too narrow, by a few tenths of an eV or, in the widest, by over 2 eV, so levels may lie further from one edge or both than is given, and one just inside the true gap may be missed. The edges' error also passes into the formation energies of charged states, and of those with a shallow or localised carrier."]}, "run_times": {"this_property": ["Our DFT code, r²SCAN single point, 2 runs: 11 s (9 atoms, 81 k-points) and 53 s (72 atoms, 1 k-point) on 4 vCPUs.", "Our DFT code, r²SCAN single point, 3 runs (72 atoms, 1 k-point, charged cell): 16 to 20 s each on 16 vCPUs (Intel Xeon), summing to 56 s.", "Our DFT code, HSE06 single point with band energies (9 atoms, 4×4×4 k-mesh, bands at 1 k-point): 19 s on 16 vCPUs (AMD EPYC).", "Our DFT code, r²SCAN single point with band energies, 2 runs (9 atoms, 6×6×6 k-mesh): 9 s (bands at 18 k-points) and 11 s (bands at 4 k-points) on 4 vCPUs.", "Our DFT code, r²SCAN DFPT Γ-point phonons, permittivity and Born charges with their ground state (9 atoms, 81 k-points, further k-points of its own for the field's response): 14 s on 16 vCPUs (AMD EPYC).", "pydefect, finite-size charge corrections, 13 runs: 2 to 4 s each on 4 vCPUs (AMD EPYC), summing to 28 s.", "Its runs, timed or not, include those on the perfect crystal, and any on an element, but not those behind its hull of competing phases."]}}